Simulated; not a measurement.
{"formula": "Mo3Si", "space_group": "Pm-3n", "property": "the elastic constants, and the bulk, shear and Young's moduli", "method": {"name": "small strains, starting from the crystal as relaxed in revTPSS", "program": "VASP 6.6.1", "run_in": "revTPSS", "as_run": ["VASP strained the relaxed crystal, in revTPSS."], "in_general": "The cell is strained slightly along each independent direction, its atoms are relaxed, and the elastic constants are read from the stresses, in the ground state's own method and magnetic order. The moduli are Hill's means for a dense polycrystal at 0 K. They say how a perfect crystal gives at first, and nothing of when it yields or breaks. Our DFT code, VASP or ABINIT gives the forces and stresses, and our own scripts fit the constants to them. Outside our DFT code they also relax the atoms, and they correct VASP's stress for its cutoff."}, "notes": ["VASP strained the relaxed crystal, in revTPSS."], "structure": {"cell": {"a": 4.869}, "sites": [["Mo", "6c", 0.25, 0, 0.5], ["Si", "2a", 0, 0, 0]], "relaxed_in": "revTPSS", "starting_structure": "a measured one from the Crystallography Open Database"}, "values": {"bulk_modulus_in_GPa": 270, "shear_modulus_in_GPa": 144, "Young's_modulus_in_GPa": 367}, "notes_on_the_results": {"notes": ["Elastic constants in GPa (atoms relaxed under strains of about 2%): C₁₁ = 514, C₁₂ = 148, C₄₄ = 123.", "A polycrystal, by Hill's mean: bulk modulus 270 GPa, shear modulus 144 GPa, Young's modulus 367 GPa, Poisson's ratio 0.27."]}, "run_times": {"this_calculation": ["The learned potential PET-OMat, finite-difference Hessian to precondition DFT's relaxation, 2 runs (8 atoms): 9 s each on 4 vCPUs (AMD EPYC).", "VASP, revTPSS relaxation in a fixed cell for the elastic constants, 2 runs (8 atoms, 14×14×14 k-mesh, 3 steps): 9.5 to 10 min each on 32 vCPUs (AMD EPYC).", "Together these used 10 vCPU-hours."]}}